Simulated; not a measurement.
{"property": "capture of carriers at a defect's level", "host": "α-quartz SiO₂", "formula": "SiO2", "space_group": "P3_221", "defect": "an interstitial Si", "symbol": "Si_i", "level": "(+2/+1)", "method": "Every value is calculated by DFT, and not measured, in our plane-wave PAW DFT code. Each is under its method's name: the screened hybrid HSE06; DD-r²SCAN, which is r²SCAN with a share of 1/ε∞ = 0.417 of unscreened exact exchange; the middle-range hybrid HISS; or plain r²SCAN, whose gap is too narrow. The cell has 144 sites, on r²SCAN's lattice, with one mean-value k-point and smooth cutoffs centred on 510 eV (HSE06 and HISS) and 540 eV (DD-r²SCAN and r²SCAN). Each charge's start came from a search of many sites, shapes and spins in r²SCAN and HSE06. HSE06 relaxed those starts. To find two states that a downhill path joins, one charge's structure is then given the other charge and relaxed. Each method relaxed both states at those spins, and followed each along the line through the minima, with closed shells kept unpolarised. Lower electronic states were searched for at both minima's structures, and not at the other points. The points take a looser SCF tolerance than the default, which moved a test's energy by under 0.2 meV. Where the carrier leaves its orbital on the defect, the difference of the two curves is extended as a straight line. Levels have Kumagai and Oba's correction (Phys. Rev. B 89, 195205), and count from that method's own band edges. The ions beyond the cell are added, as a second vibration that a point charge displaces, to the relaxation energies, Huang–Rhys factors, light, barriers and cross-sections. Cross-sections follow Alkauskas, Yan and Van de Walle (Phys. Rev. B 90, 075202), on each method's anharmonic curves. All take HSE06's electron–phonon coupling with the bands within 26 meV of the edge, uncorrected for the cell's charge, and a point charge's Sommerfeld factor at HSE06's harmonic mean mass. That analysis is by our own code. There is no spin–orbit coupling, dispersion term, vibrational entropy or narrowing of the gap by vibrations.", "lab_check": {"result": "This kind missed most of the marks that were set before it was compared with measurements. Only its levels passed. The figures are HSE06's, mostly for Si, Ge and GaN, and no gate oxide or silicon nitride was checked.", "levels": "Passed in HSE06 and DD-r²SCAN, and missed in the other two. 55 of 57 were found, and missed by 0.13 eV on average (10% of the gap), and by up to 0.67. DD-r²SCAN's missed by 0.13, HISS's by 0.18 and r²SCAN's by 0.28. Differences within a host missed by 0.14 eV, which is 90% of their mean size, though those over 0.2 eV had the right sign in 93% of pairs. The only three in oxides (Ga₂O₃ and ZnO) were all about 0.4 eV too shallow (34 to 71% of their depth). HSE06's gaps of GaN and AlN are 8% too narrow, and the other hybrids' 5 to 16% too wide. Oxides' gaps may be further off.", "relaxation_energies": "Missed. 20 were too large by 0.17 eV on average (53% of the measured mean), as an offset and not a factor, and the other hybrids' were larger still. In GaN about 0.07 eV of that comes from how the measured ones are defined. Changes within a host were good to 28%, and those over 0.1 eV had the right sign in 96% of pairs. Ten phonon energies were 37% too low, largely as they leave out the ions beyond the cell.", "light": "Missed. All 16 energies were too low, by 0.45 eV on average (17%; DD-r²SCAN's missed by 12% and HISS's by 11%) and by up to 1.3 in ZnO, though changes over 0.2 eV within a host all had the right sign. Ten widths in GaN were within 11% on average, but their order was unreliable.", "cross_sections": "Missed badly. 30 of 44 got a value. The 16 that release under three times their relaxation energy were off by a median factor of 10, and by up to 10⁵. The other 14 were off by a median factor of about 6,000, and by up to 10¹⁰ or more, nearly all too low, as were all 7 at attractive centres.", "barriers": "Missed. The cross-sections' own had a value for only 11, which missed by 0.02 eV on average, or as much as their size. Of the 16 classical barriers on the curves, 8 were under 0.1 eV, and the rest were 0.12 to 2.3 eV. So a high barrier or a small cross-section here doesn't show that the real capture is slow."}, "known_error": "A random sample, of 69 levels of 25 defects, was repeated in HSE06 in a cell about twice as large, at one k-point. In gaps over 2 eV the levels moved by 0.3% of the gap on average, the relaxation energies by 1.5% of their mean and the barriers by 5% of theirs. In narrower gaps those were 1.3%, 7% and 27%, the last mostly in a few cases. Cross-sections typically moved under twofold, but at worst by over 10⁵ (in Ge). By the later, fuller set of those repeats, about one in nine distances between the minima, and one in seven Huang–Rhys factors, moved by 10% or more. Searching 26 crossings in all coordinates changed their barriers by about 20% of their mean, and lowered 5 by over 0.1 eV. In a small cell, VASP's HSE06 repeated 172 sums of the two relaxation energies to 0.3% of their mean in the wider gaps, and to 0.5% in the narrower. In one more it ended in another electronic state, and was 55% higher. A barrier that rests on an extended curve is rough. Searching 47 defects again, with three times the random moves, found a state that was over 0.1 eV lower at 5 of their 154 stable charges (3%), all in oxides.", "definitions": "Q is the mass-weighted distance along the straight line from the higher charge's minimum (x = 0) to the lower's (x = 1). A charge's relaxation energy is its energy at the other's structure above its own minimum. Its phonon energy is from the cell's curvature along Q about that minimum, and its Huang–Rhys factor counts the phonons in its relaxation. A barrier on the curves is the least classical energy at which the two states meet, with the carrier at its band's edge. Tunnelling or a crossing off the line can make a real activation energy far lower, and a repulsive centre's field adds to it. Marcus's is (released − λ)²/4λ, for the mean relaxation energy λ, where the two are within twofold. A capture is inverted if it releases more than the final charge's relaxation energy. Light's energies are vertical ones, between the level and that band's edge. They're given where they lie in the gap and both charges keep the carrier on the defect, and don't show that it glows. A width is at half height, for a Gaussian. It takes one vibration along the line for all those in the cell, and so is narrower than they would give wherever soft and stiff ones both take part. A cross-section is for direct capture by many phonons alone, into one final structure, and is the coefficient over √(3kT/m), with the density-of-states mass. It leaves out capture through excited or hydrogen-like states, other vibrations, Auger capture and light, so a real one can be far larger. The carrier is taken to be in its band, though many oxides trap holes by themselves. A host's atom between the sites, with an empty site beside it, has sometimes just swung aside by about 1 Å, with its bonds whole. A small v is a vacancy.", "notes_with_values_in_HSE06_unless_they_name_another_method": ["Some of these results are doubtful; see the notes after them."], "band_gap_eV": {"HSE06": 7.82, "DD-r²SCAN": 10.58, "HISS": 8.97, "r²SCAN": 6.61}, "level_above_valence_band_eV": {"HSE06": 3.7, "DD-r²SCAN": 5.35, "HISS": 4.43, "r²SCAN": 2.75}, "distance_between_the_minima_u½Å": {"HSE06": 7.72, "DD-r²SCAN": 8.5, "HISS": 8.25, "r²SCAN": 7.59}, "longest_move_of_an_atom_Å": {"HSE06": 0.8, "DD-r²SCAN": 0.81, "HISS": 0.81, "r²SCAN": 0.8}, "part_of_each_relaxation_energy_from_ions_beyond_the_cell_eV": 0.33, "states": [{"charge": 2, "net_spin_μB": 0, "structure_in_HSE06": "One O lies between the sites, with 2 Si at 1.60 to 1.62 Å. One O lies between the sites, with 2 Si at 1.57 to 1.61 Å. One Si lies between the sites, with 3 O at 1.56 to 1.79 Å and 1 Si at 2.35 Å. A 2-fold site of O is empty, 1.01 Å from the O, 1.59 Å from the O and 4.58 Å from the Si. A 2-fold site of O is empty, 3.44 Å from the O, 1.18 Å from the O and 1.98 Å from the Si. The two empty sites are 2.65 Å apart. Of the host's other atoms, these have drawn apart: O–Si from 1.61 to 2.92 Å.", "relaxation_energy_eV": {"HSE06": 2.39, "DD-r²SCAN": 2.64, "HISS": 2.6, "r²SCAN": 2.25}, "phonon_energy_meV": {"HSE06": 34, "DD-r²SCAN": 34, "HISS": 34, "r²SCAN": 34}, "Huang_Rhys_factor": {"HSE06": 63.0, "DD-r²SCAN": 70.0, "HISS": 69.0, "r²SCAN": 60.0}}, {"charge": 1, "net_spin_μB": 1, "structure_in_HSE06": "One O lies between the sites, with 2 Si at 1.60 to 1.62 Å. One O lies between the sites, with 2 Si at 1.58 to 1.60 Å. One Si lies between the sites, with 2 O at 1.61 to 1.85 Å and 1 Si at 2.30 Å. A 2-fold site of O is empty, 1.04 Å from the O, 1.51 Å from the O and 4.54 Å from the Si. A 2-fold site of O is empty, 3.49 Å from the O, 1.29 Å from the O and 1.94 Å from the Si. The two empty sites are 2.65 Å apart. Of the host's other atoms, these have drawn apart: O–Si from 1.61 to 2.80 Å.", "relaxation_energy_eV": {"HSE06": 2.49, "DD-r²SCAN": 2.68, "HISS": 2.66, "r²SCAN": 2.44}, "phonon_energy_meV": {"HSE06": 20, "DD-r²SCAN": 20, "HISS": 20, "r²SCAN": 20}, "Huang_Rhys_factor": {"HSE06": 110.0, "DD-r²SCAN": 120.0, "HISS": 120.0, "r²SCAN": 110.0}}], "electron_capture": {"reaction": "Si_i(+2) + e⁻ → Si_i(+1)", "centre": "attractive", "energy_released_eV": {"HSE06": 4.12, "DD-r²SCAN": 5.23, "HISS": 4.54, "r²SCAN": 3.86}, "barrier_rests_on_an_extended_curve_in": "HSE06, HISS and r²SCAN", "barrier_on_the_curves_eV": {"HSE06": "0.7 to 1.0, by where the extension begins", "DD-r²SCAN": "not found, as the level stops moving", "HISS": "0.7 to 1.5, by where the extension begins", "r²SCAN": "0.4 to 0.9, by where the extension begins"}, "Marcus's_barrier_eV": {"HSE06": 0.29, "DD-r²SCAN": 0.62, "HISS": 0.35, "r²SCAN": 0.25}, "emitted_light_eV": {"HSE06": 1.63, "DD-r²SCAN": 2.54, "HISS": 1.89, "r²SCAN": 1.42}, "its_width_at_0_K_eV": {"HSE06": 0.55}, "absorbed_light_that_frees_the_carrier_eV": {"HSE06": 6.51, "DD-r²SCAN": 7.87, "HISS": 7.14, "r²SCAN": 6.11}, "no_cross_section": "The curves give none."}, "hole_capture": {"reaction": "Si_i(+1) + h⁺ → Si_i(+2)", "centre": "repulsive", "energy_released_eV": {"HSE06": 3.7, "DD-r²SCAN": 5.35, "HISS": 4.43, "r²SCAN": 2.75}, "barrier_on_the_curves_eV": {"DD-r²SCAN": "not found, as the level stops moving", "r²SCAN": 0.08}, "Marcus's_barrier_eV": {"HSE06": 0.16, "DD-r²SCAN": 0.68, "HISS": 0.31, "r²SCAN": 0.02}, "emitted_light_eV": {"HSE06": 1.31, "DD-r²SCAN": 2.71, "HISS": 1.83, "r²SCAN": 0.5}, "its_width_at_0_K_eV": {"HSE06": 0.54, "DD-r²SCAN": 0.54, "HISS": 0.54}, "absorbed_light_that_frees_the_carrier_eV": {"HSE06": 6.19, "DD-r²SCAN": 8.04, "HISS": 7.09, "r²SCAN": 5.18}, "doubts_on_the_cross_section": "In r²SCAN the curves cross close to the minimum at which the coupling was taken, where a coupling that is linear in the move vanishes, so the cross-section may be off tenfold or more, mostly by being too small. A point charge overstates the repulsion of so heavy or weakly screened a carrier.", "direct_multiphonon_cross_section_at_300_K_cm²": {"HSE06": "under 1e-24", "HISS": "under 1e-24", "r²SCAN": "under 1e-24"}, "in_HSE06": {"coupling_eV_per_u½Å": 0.013, "coupling_taken_at": "Si_i(+1)", "Sommerfeld_factor_at_300_K": 4.2e-10}}, "agreement_between_methods": {"the_level_lies": {"in the gap's lower half": "HSE06, HISS and r²SCAN", "in the gap's upper half": "DD-r²SCAN"}, "the_electron's_capture_is": {"inverted": "HSE06, DD-r²SCAN, HISS and r²SCAN"}, "the_hole's_capture_is": {"inverted": "HSE06, DD-r²SCAN, HISS and r²SCAN"}, "range_of_λ_among_the_hybrids_as_percent_of_its_mean": 9}, "atoms_in_HSE06": {"orbital_that_takes_the_carrier": "By Löwdin's projections at x = 0.43 and one k-point, which can make like atoms differ, it has 59% on Si1 (mostly p), 12% on Si2 (mostly p), 9% on O5 (mostly p) and 6% on O3 (mostly p), and 1% on the half of the atoms that is furthest from the defect.", "bonds_and_near_distances_that_change_most_Å_from_+2_to_+1": ["O5–Si1 1.791 → 2.776", "O5–Si5 1.716 → 1.595", "Si6–O5 1.750 → 1.635", "O4–Si1 1.781 → 1.851", "O3–Si1 1.559 → 1.611", "Si2–Si1 2.350 → 2.302"], "columns": "atom | place at x = 0, in Å from the defect's middle | move to x = 1, in Å | moments at x = 0 and 1, in μB", "nearest_atoms": ["O1 | 0.80 -1.30 1.83 | 0.09 -0.09 -0.03 | 0.00 0.00", "O2 | -0.05 -0.43 -0.34 | -0.08 -0.09 0.06 | 0.00 0.01", "Si1 | -0.77 2.35 -1.66 | -0.20 -0.19 -0.09 | 0.00 0.54", "Si2 | -1.29 0.11 -1.14 | -0.12 -0.10 0.09 | 0.00 0.13", "Si3 | 1.10 -0.16 0.75 | -0.02 -0.05 -0.03 | 0.00 0.00", "O3 | -2.08 2.59 -2.47 | -0.45 -0.24 0.37 | 0.00 0.07", "Si4 | -0.66 -1.81 2.33 | 0.09 -0.04 0.02 | 0.00 0.00", "O4 | -0.53 3.76 -0.60 | -0.03 -0.06 -0.22 | 0.00 0.04", "O5 | 0.65 3.11 -2.45 | 0.48 0.54 -0.35 | 0.00 0.05", "Si5 | 0.72 4.53 -1.48 | 0.02 0.06 -0.09 | 0.00 0.02", "Si6 | 1.86 2.14 -3.25 | 0.11 0.21 -0.06 | 0.00 0.03", "O6 | 2.71 3.03 -4.23 | 0.33 -0.12 -0.14 | 0.00 0.00"]}, "curves_in_HSE06": {"columns": "x | Q in u½Å | the cell's energy in eV above its own minimum, of Si_i(+2) | of Si_i(+1). Brackets mark a point that the curve leaves out, as one charge's electrons are changing their state there or before it, and a dash one that wasn't obtained.", "points": ["-0.41 | -3.19 | 2.668 | –", "-0.33 | -2.55 | 1.456 | –", "-0.24 | -1.84 | 0.637 | –", "-0.16 | -1.27 | 0.263 | (2.713)", "0.00 | 0.00 | 0.000 | 2.159", "0.14 | 1.10 | 0.120 | 1.668", "0.29 | 2.21 | 0.385 | 1.213", "0.43 | 3.31 | 0.707 | 0.804", "0.57 | 4.41 | 1.042 | 0.466", "0.71 | 5.52 | 1.376 | 0.213", "0.86 | 6.62 | 1.709 | 0.055", "1.00 | 7.72 | 2.058 | 0.000", "1.23 | 9.50 | 2.715 | 0.161", "1.44 | 11.10 | 3.497 | 0.629", "1.63 | 12.62 | 4.507 | 1.428", "1.83 | 14.13 | 5.849 | 2.625"]}, "host_crystal": {"primitive_cell_Å": ["4.9192 0.0000 0.0000", "-2.4596 4.2602 0.0000", "0.0000 0.0000 5.4160"], "supercell_matrix": [[-2, 1, 0], [-2, -3, 0], [2, 1, 2]], "nearest_image_Å": 13, "means_over_directions_in_r²SCAN": {"optical_permittivity": 2.4, "static_permittivity": 4.5, "mean_longitudinal_optical_phonon_meV": 124}, "masses_of_one_band_and_valley_in_HSE06": {"electron": {"density_of_states": 0.49, "harmonic_mean": 0.49}, "hole": {"density_of_states": 4.2, "harmonic_mean": 3.0}}}, "notes_on_the_results": {"notes_with_values_in_HSE06_unless_they_name_another_method": ["This Si_i(+2) lies 0.23 eV above the lowest that was found at that charge, and so is metastable. The level between the two charges' lowest states is at 3.93 eV from the valence band's edge.", "In HSE06, DD-r²SCAN, HISS and r²SCAN an atom moves by over 0.6 Å, so one straight vibration describes the change only roughly.", "In DD-r²SCAN the level stops moving along the line before it reaches the conduction band. An excited state, which an extended curve may follow, or other motions could still take it there, so this doesn't show that electrons are captured slowly.", "In DD-r²SCAN the level stops moving along the line before it reaches the valence band. An excited state, which an extended curve may follow, or other motions could still take it there, so this doesn't show that holes are captured slowly.", "In DD-r²SCAN, HISS and r²SCAN the carrier changes its orbital on the defect between the minima. The curves keep to one orbital, so barriers beyond that change are less sure.", "In HISS and r²SCAN the range of the electron's barrier includes an extension from a point at which two orbitals seem to mix, which tends to be too high.", "A level that involves a strongly relaxed state can depend on the cell. "]}, "run_times": ["HSE06 relaxation and search for lower electronic states in our DFT code, 4 runs (145 atoms): 15 to 21 s each on one H200.", "HSE06 in our DFT code: both charges' relaxations, the points of both curves, and the searches for lower electronic states (145 atoms): 110 s on one H200.", "HSE06 relaxation of the perfect supercell, and band edges in the primitive cell, in our DFT code (144 atoms): 15 s on one H200.", "HSE06 electron–phonon couplings with the band edges in our DFT code (145 atoms): 93 s on one H200.", "DD-r²SCAN in our DFT code: both charges' relaxations, the points of both curves, and the searches for lower electronic states (145 atoms): 169 s on one H200.", "DD-r²SCAN relaxation of the perfect supercell, and band edges in the primitive cell, in our DFT code (144 atoms): 14 s on one H200.", "HISS in our DFT code: both charges' relaxations, the points of both curves, and the searches for lower electronic states (145 atoms): 149 s on one H200.", "HISS relaxation of the perfect supercell, and band edges in the primitive cell, in our DFT code (144 atoms): 24 s on one H200.", "r²SCAN in our DFT code: both charges' relaxations, the points of both curves, and the searches for lower electronic states (145 atoms): 329 s on 32 vCPUs (AMD EPYC).", "r²SCAN relaxation of the perfect supercell, and band edges in the primitive cell, in our DFT code (144 atoms): 10 s on 32 vCPUs (AMD EPYC)."]}